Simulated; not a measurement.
{"formula": "CdGa4P4S", "space_group": "R3m", "property": "band gap", "method": {"name": "HSE06, without phonons or spin–orbit coupling, but for the values that name the coupling", "program": "dft", "known_error": "In our tests on 150 semiconductors to which it gave 1 to 4 eV, HSE06 missed the measured gap by 0.3 eV on average, and was up to about 1 eV too narrow in ionic ones."}, "values": {"band_gap_eV": 2.36, "gap_type": "direct", "valence_top_at": "Γ", "conduction_bottom_at": "Γ", "least_direct_gap_eV": 2.36, "band_gap_with_spin_orbit_eV": 2.33}, "structure": {"cell": {"a": 3.885, "c": 48.454}, "sites": [["Cd", "3a", 0, 0, 0], ["Ga", "3a", 0, 0, 0.1969], ["Ga", "3a", 0, 0, 0.4007], ["Ga", "3a", 0, 0, 0.5947], ["Ga", "3a", 0, 0, 0.7988], ["P", "3a", 0, 0, 0.0516], ["P", "3a", 0, 0, 0.2459], ["P", "3a", 0, 0, 0.4497], ["P", "3a", 0, 0, 0.8478], ["S", "3a", 0, 0, 0.6421]], "relaxed_in": "r²SCAN", "starting_structure": "a calculated one, made by putting other elements into a structure from the Materials Project or the Crystallography Open Database and relaxing it with the learned potential PET-OMat"}, "ground_state": {"method": "r²SCAN", "program": "dft", "energy_above_hull_meV_per_atom": 21, "band_gap_eV": 1.91, "magnetic_order": "none"}, "notes_on_the_results": {"notes": ["The gap with spin–orbit coupling is HSE06's, less the 0.03 eV that the coupling takes from the gap in r²SCAN on this structure."]}, "run_times": {"this_property": ["HSE06 single point with band energies (10 atoms, 49 k-points, bands at 1 k-point): 35 s on 16 vCPUs (AMD EPYC).", "r²SCAN+SOC single point with band energies (10 atoms, 49 k-points, with a search for the band edges): 2.8 min on 16 vCPUs (AMD EPYC).", "Together these used 54 vCPU-minutes.", "Of these, the runs added for a study of the band edges with spin–orbit coupling used 44 vCPU-minutes."]}}